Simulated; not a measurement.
{"formula": "PdPt2P", "space_group": "Cmcm", "property": "optical response and colour of a metal", "method": {"name": "r²SCAN", "program": "dft", "known_error": "In our tests on 21 metals, its reflectance near 633 nm missed the measured one by 4 percentage points in the median, but by 19 to 28 in copper, TiN and AuAl₂, and in an earlier test by 38 in VN."}, "notes": ["The spectrum is that of independent particles, without local fields or spin–orbit coupling. The free electrons' damping isn't calculated, but taken as 0.1 eV. The transitions between bands are smeared by 0.1 eV, and their lifetimes, which would smooth peaks and dips, are left out.", "A reflectance is a flat surface's at normal incidence, and the colour is that of its mirror reflection in daylight. They and ε are means over polarisations. The film is free-standing and has that mean ε, and the sunlight is AM1.5G. The sphere is far smaller than the wavelength, and a value for a range is a mean over photon energy.", "The lowest plasmon is taken as the first energy at which ε₁ rises through zero with an ε₂ under 2, or under 5 if that zero is sharp. The strongest peak of energy loss can lie far higher. Over 8 eV ε₁ often grazes zero, so the plasmon can be many eV wide, and another zero could have counted. Its energy hasn't been tested against measurement."], "structure": {"cell": {"a": 3.728, "b": 10.004, "c": 6.464}, "sites": [["Pd", "4c", 0, 0.024, 0.25], ["Pt", "8f", 0, 0.3583, 0.0174], ["P", "4c", 0, 0.796, 0.25]], "relaxed_in": "r²SCAN", "starting_structure": "a calculated one from the Alexandria database"}, "values": {"unscreened_plasma_energy_of_free_electrons_eV": 4.79, "least_unscreened_plasma_energy_over_polarisations_eV": 3.97, "polarisation_of_plasmon_and_onset": "along c", "lowest_plasmon_eV": 20.37, "interband_onset_eV": null, "reflectance_percent": {"450 nm": 47, "550 nm": 54, "633 nm": 57, "650 nm": 57}, "permittivity_at_633_nm": {"ε1": -1.1, "ε2": 23}, "interband_ε2": {"0.5 eV": 17, "0.75 eV": 25, "1 eV": 31, "1.25 eV": 29, "1.5 eV": 26, "2 eV": 22, "3 eV": 14, "5 eV": 8.4}, "plasmonic_quality_−ε1/ε2_at_633_nm": 0.05, "colour_CIELAB": {"L*": 78, "a*": 0, "b*": 7, "C*": 7}, "sunlight_absorbed_by_an_opaque_piece_percent": 43, "daylight_through_a_10_nm_film_percent": 23, "width_of_hyperbolic_range_eV": 0.0, "absorption_of_a_small_sphere_in_water_um2_per_um3": {"400 to 700 nm": 15, "700 to 1350 nm": 4.8}, "mean_interband_ε2_from_800_to_2500_nm": 27}, "ground_state": {"method": "r²SCAN", "program": "dft", "energy_above_hull_meV_per_atom": 34, "magnetic_order": "none"}, "notes_on_the_results": {"notes": ["The free electrons' plasma energy is 4.79 eV (4.9 along a, 4.0 along b and 5.4 along c). The plasmon is given for light polarised along c, where the crystal conducts best. That polarisation's ε₁ first rises through zero at 1.47 eV, but with an ε₂ of 27 that is too damped to count as a plasmon. The lowest zero that is sharp, or has little loss, is the plasmon at 20.37 eV.", "Up to 8 eV, the mean ε₂ of the transitions between bands has a local peak of 31 at 1.1 eV. For light polarised along c, the ε₂ of the transitions between bands is already over 1 at 0.3 eV, the lowest energy that is looked at, so no onset is given. A clear window, in which it stays under 1 just above the plasmon, is looked for only where the plasmon lies under 5 eV.", "At 633 nm, by axis, ε is −2.9 + 19i along a, 0.26 + 26i along b and −0.66 + 24i along c.", "The absorption of a small sphere of it in water has no strong, clear peak between 0.5 and 5 eV, but rises to 56 μm² per μm³ by 5 eV. The sphere's plasmon needs ε₁ near −3.5 and a small ε₂.", "From 3.39 eV to 5.23 eV, ε₁ is negative for one polarisation and positive for another, and that is the widest of several such stretches. But to count as hyperbolic it has to be larger in size than ε₂ in both, and no such range is 0.05 eV wide. Within that stretch it comes nearest at 4.58 eV, where ε is 0.07 + 9.5i along a, 2.0 + 7.8i along b and −2.2 + 8.5i along c."]}, "run_times": {"this_property": ["r²SCAN single point with independent-particle optics (8 atoms, 540 k-points, 270-point k-mesh for the optics, 129 bands, k·p interpolation between the k-points): 1.8 min on 4 vCPUs (AMD EPYC)."]}}